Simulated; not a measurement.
{"formula": "RbAuTe", "space_group": "P6_3/mmc", "property": "phonon-limited electrical resistivity", "method": {"name": "An attempt at harmonic phonons and their coupling to the electrons by linear response in r²SCAN, without spin–orbit coupling, and then at the Boltzmann equation, whose result our own script scales to the converged plasma energy", "program": "dft"}, "notes": ["Spin–orbit coupling is left out, which may matter with Au.", "The second relaxation and the linear response have no dispersion forces.", "The remaining notes are on the crystal's structure and ground state.", "The measured crystal that matches it was made under high pressure, and may be only metastable at normal pressure."], "caution": "Some of these results are doubtful; see the notes after them.", "values": {"resistivity_300K_microohm_cm": null}, "structure": {"cell": {"a": 4.713, "c": 10.223}, "sites": [["Rb", "2a", 0, 0, 0], ["Au", "2c", "1/3", "2/3", 0.25], ["Te", "2d", "1/3", "2/3", 0.75]], "relaxed_in": "r²SCAN+rVV10", "starting_structure": "a measured one from the Crystallography Open Database"}, "ground_state": {"method": "r²SCAN+rVV10", "program": "dft", "energy_above_hull_meV_per_atom": 0, "magnetic_order": "none"}, "notes_on_the_results": {"notes": ["No value is given. It is a semimetal or a poor metal, with a plasma energy of 0.6 eV in r²SCAN, whose few carriers depend too much on the functional and the mesh. There were 2 runs, in which the phonons' mesh, the k-points and the Fermi surface's mesh stood for supercells of the following widths. At 14, 28 and 85 Å, the run couldn't be completed. At 19, 38 and 95 Å, the plasma energy was too low, and λ was 0.044.", "Along one direction its plasma energy is only 0.071 eV, so it hardly conducts that way, and the Boltzmann equation is unsure there. The run's numbers follow all the same. They may be far off.", "The DFT code relaxed the crystal again in r²SCAN, where its volume is 3.3% larger. Linear response gave its harmonic phonons and their coupling to the electrons, on a mesh that stands for a supercell 19 Å wide. The electrons' smearing of 0.4 eV, with which the phonons were calculated, can hide a weak charge-density wave. For the sums over the Fermi surface, the phonons and their coupling were interpolated onto a much denser mesh.", "By the Boltzmann equation, phonons give a perfect crystal 75.5 μΩ cm at 300 K, as the inverse of its mean conductivity. It is 50.4 in the plane of a and b, and 11343 along c.", "Carriers, in r²SCAN: a plasma energy of 0.59 eV, 0.03 states per eV per atom at the Fermi level, and a root mean square speed of 0.42 × 10⁶ m/s. The plasma energy is a root mean square over directions. It is 0.723 in the plane of a and b, and 0.0713 along c.", "Scattering: λ = 0.04, and λ_tr = 0.05 with each collision counted by how much it turns the current. Half of λ_tr comes from phonons under 13.4 meV. The lifetime, by Drude's formula, is 185 fs.", "In μΩ cm, the resistivity is 1207 λ_tr over the square of the plasma energy in eV, times 0.98 for how fully 300 K excites the phonons, and times 0.48 for the rest: the current favours the states that scatter least, and the bands change within kT of the Fermi level. With only the temperature and the phonons' excitation changed, as in Ziman's formula, it rises by 0.346% per K at 300 K, and falls to 15.1 μΩ cm at 77 K, where that formula errs high. Half of the resistivity at 77 K comes from phonons under 12.1 meV.", "The mean free path, weighted by the current, is 108 nm. A square wire 8 nm wide along a, the best of three directions at right angles, would have 368 μΩ cm, if its walls scatter every electron diffusely. Wires in other directions may differ: in our two tests on cubic metals, they gave up to 7% more in NiAl, and about twice as much in ReO₃.", "By Drude's formula, the resistivity is scaled from the plasma energy on the Fermi surface's mesh to the converged one. The mean free path isn't scaled, and its change with the mesh isn't given. With an eighth of the points on the mesh for the Fermi surface, the resistivity comes out 13% lower, and changes by up to 13% along single directions, and the wire's differs by 1%. The density of states on the mesh for the Fermi surface is 8% above the converged one, so λ is probably about as much too high. The figure that is given for the states at the Fermi level is the converged one, and not the mesh's. These numbers are from the run at 19, 38 and 95 Å.", "The remaining notes are on the crystal's structure and ground state.", "The ground state's bands, in r²SCAN+rVV10, touch or overlap only slightly, and that functional can close a real gap."], "on_the_method": {"known_error": "In our tests it gave 0.35 to 1.6 times the measured resistivities of 37 compounds, and typically 0.85 times. Those runs had passed the checks that this one failed."}}, "run_times": {"this_property": ["r²SCAN single point, 2 runs (6 atoms): 5 s (75 k-points) and 10 s (605 k-points) on 4 vCPUs (Intel Xeon).", "r²SCAN relaxation (6 atoms, 256 k-points, 5 steps): 15 s on 4 vCPUs (Intel Xeon).", "r²SCAN DFPT electron–phonon coupling with its ground state, Boltzmann resistivity and Eliashberg equations, stopped by an error (6 atoms, 144 k-points, 18-point q-mesh): 19 min on 60 vCPUs (Intel Xeon).", "r²SCAN DFPT electron–phonon coupling with its ground state, Boltzmann resistivity and Eliashberg equations (6 atoms, 256 k-points, 32-point q-mesh, 4,000-point fine k- and q-mesh): 11 min on 60 vCPUs (Intel Xeon).", "Together these used 30 vCPU-hours."]}}